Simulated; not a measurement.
{"formula": "Ba3Hf2O5S2", "space_group": "I4/mmm", "property": "effective masses", "method": {"name": "r²SCAN without spin–orbit coupling or phonons, as the bare bands' conductivity masses, averaged over each edge's carriers at 300 K", "program": "The DFT code and BoltzTraP2 26.3.1", "known_error": "In our tests against HSE06 with spin–orbit coupling, r²SCAN's mean masses were 8% off for the electrons of 12 semiconductors and 13% off for the holes of nine, which were mostly too light."}, "notes": ["A carrier's mass is the harmonic mean over directions.", "The distance to the next band is the least at one k-point, among the states within 0.1 eV of the edge.", "Coordinates of k are in the reciprocal axes of the conventional cell.", "The remaining notes are on the crystal's structure and ground state.", "The gap in r²SCAN is typically 20 to 30% too narrow, by our tests.", "With spin–orbit coupling a gap in r²SCAN is usually too narrow, so it needn't be nearer the real one than the gap without."], "caution": "Some of these results are doubtful; see the notes after them.", "structure": {"cell": {"a": 4.26, "c": 24.191}, "sites": [["Ba", "2a", 0, 0, 0], ["Ba", "4e", 0, 0, 0.1731], ["Hf", "4e", 0, 0, 0.4154], ["O", "2b", 0, 0, 0.5], ["O", "8g", 0, 0.5, 0.084], ["S", "4e", 0, 0, 0.3073]], "relaxed_in": "r²SCAN", "starting_structure": "a calculated one from the Alexandria database"}, "values": {"electron_mass_mₑ": 0.76, "electron_masses_by_direction_mₑ": {"in the ab plane": 0.71, "along c": 0.88}, "electron_density_of_states_mass_mₑ": 2.2, "effective_density_of_conduction_states_at_300_K_per_cm3": 8.4e+19, "conduction_bottom_at": "Γ", "distance_to_the_next_conduction_band_eV": 0.0, "hole_mass_mₑ": 1.0, "hole_masses_by_direction_mₑ": {"in the ab plane": 0.71, "along c": 31}, "hole_density_of_states_mass_mₑ": 5.3, "effective_density_of_valence_states_at_300_K_per_cm3": 3e+20, "valence_top_at": "zone-boundary point k = (0.5, 0.5, 0)", "distance_to_the_next_valence_band_eV": 0.0}, "ground_state": {"method": "r²SCAN", "program": "dft", "energy_above_hull_meV_per_atom": 57, "magnetic_order": "none"}, "notes_on_the_results": {"notes": ["With spin–orbit coupling the valence top is at Γ, so the holes' masses may differ from these."]}, "run_times": {"this_property": ["r²SCAN single point with band energies, 2 runs (12 atoms, 49 k-points): 7 s (bands at 2 k-points) and 12 s (bands at 35 k-points) on 4 vCPUs (AMD EPYC).", "r²SCAN single point with band energies, 5 runs (12 atoms, 49 k-points): from 13 s (bands at 255 k-points) to 21 s (bands at 320 k-points) on 16 vCPUs (AMD EPYC), summing to 86 s.", "BoltzTraP2, band interpolation and Boltzmann transport (12 atoms, 10 bands, 676 irreducible k-points): 22 s on 4 vCPUs (AMD EPYC).", "Together these used 26 vCPU-minutes."]}}